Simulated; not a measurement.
{"formula": "HfNBr", "space_group": "R-3m", "property": "relaxed structure and formation energy", "method": {"name": "r²SCAN+rVV10", "program": "dft", "known_error": "On layered crystals in our tests, it missed measured formation enthalpies by 0.08 eV per atom and volumes by 1.9% on average. Its competing phases and elements may have used one too. Put on one zero, their energies agreed within 0.13 meV per atom in nine of ten, but about one magnetic run in fifty ended in another state."}, "notes": ["A learned potential took the relaxation's first steps, and DFT finished it. No distortion of lower symmetry was looked for, except any that an order of spins or orbitals brings, so the crystal may be unstable against one.", "The values with spin–orbit coupling rest on a further run, with no atom moved. All the others leave it out.", "The hull is built from a list of measured and predicted phases of these elements, in the same method. Most of those were relaxed by a learned potential and then loosely by DFT, which in a few left the potential's cell as it was.", "In our tests the cohesive energies of 22 transition metals missed by 0.4 eV per atom on average, and a compound carries its elements' errors in proportion.", "The formation energy is relative to hcp Hf, N₂ molecules and solid Br₂.", "The gap in r²SCAN+rVV10 is typically 20 to 30% too narrow, by our tests."], "values": {"formation_energy_eV_per_atom": -1.947, "energy_above_hull_meV_per_atom": 0, "cohesive_energy_eV_per_atom": 6.27, "band_gap_eV": 2.11, "gap_is_direct": false, "least_direct_gap_eV": 2.74, "density_g_per_cm3": 8.23, "volume_Å3_per_atom": 18.32, "magnetic_order": "none", "formation_energy_with_spin_orbit_eV_per_atom": -1.941, "band_gap_with_spin_orbit_eV": 2.08, "least_direct_gap_with_spin_orbit_eV": 2.72, "dimensions_of_bonding": 2, "is_polar": false, "nearest_neighbours_Å": {"Hf–N": 2.12, "Hf–Br": 2.87}, "neighbours": {"Hf": "4 N (3 at 2.12 and 1 at 2.15 Å) and 3 Br at 2.87 Å", "N": "4 Hf (3 at 2.12 and 1 at 2.15 Å)", "Br": "3 Hf at 2.87 Å"}, "shortest_distances_of_other_pairs_Å": {"Hf–Hf": 3.32}, "lowest_mixture_of_other_formulas": [{"formula": "Hf3N4", "space_group": "Pnma", "share_of_atoms": 0.583, "formation_energy_eV_per_atom": -1.947, "structure_is_from": "the Materials Project"}, {"formula": "HfBr4", "space_group": "P2/c", "share_of_atoms": 0.417, "formation_energy_eV_per_atom": -1.57, "structure_is_by_analogy": true}], "energy_above_that_mixture_meV_per_atom": -157}, "measured": ["Measured on HfBrN (Pmmn): volume 21.12 Å³/atom (diffraction)."], "structure": {"cell": {"a": 3.603, "c": 29.341}, "sites": [["Hf", "6c", 0, 0, 0.2107], ["N", "6c", 0, 0, 0.1373], ["Br", "6c", 0, 0, 0.3887]], "relaxed_in": "r²SCAN+rVV10", "before_relaxation": {"source": "a calculated one from the Materials Project", "space_group": "R-3m", "cell": {"a": 3.605, "c": 30.197}, "sites": [["Hf", "6c", 0, 0, 0.2092], ["N", "6c", 0, 0, 0.1382], ["Br", "6c", 0, 0, 0.392]]}}, "notes_on_the_results": {"notes": ["Through its 4 N and 3 Br, Hf shares edges with 9 Hf.", "The strongest bonds, judged by their lengths, form layers, and the shortest contact between those is Br–Br at 3.86 Å.", "Another structure of this formula, a measured one (COD 1532008) in space group Pmmn, lies 22 meV per atom above the crystal.", "No moments survive from a start with parallel spins.", "The band gap is indirect, from Γ to a point near k = (0.34, 0.33, 0.5). The least direct gap lies at a point near k = (0.34, 0.33, 0.5). Here k is in the reciprocal axes of the conventional cell."]}, "run_times": {"relaxation_and_ground_state": ["r²SCAN+rVV10 single point, 2 runs (6 atoms): 5 s (64 k-points) and 8 s (100 k-points, spin-polarised) on 4 vCPUs (AMD EPYC).", "r²SCAN+rVV10 relaxation (6 atoms, 100 k-points, 7 steps): 10 s on 4 vCPUs (AMD EPYC).", "r²SCAN+rVV10 relaxation (6 atoms, 432 k-points, 2 steps): 5 s on 16 vCPUs (AMD EPYC).", "r²SCAN+rVV10 single point with band energies, 2 runs (6 atoms, 100 k-points): 7 s (bands at 33 k-points) and 9 s (bands at 81 k-points) on 4 vCPUs (AMD EPYC).", "r²SCAN+rVV10+SOC single point with band energies (6 atoms, 64 k-points, bands at 11 k-points): 8 s on 4 vCPUs (AMD EPYC).", "Together these used 4.5 vCPU-minutes."]}}